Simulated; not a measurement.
{"formula": "BaRh2BiSb", "space_group": "P2_1/m", "property": "Bader charges", "method": {"name": "r²SCAN, with Bader's analysis of the density", "program": "our DFT code", "known_error": "In our tests on over 100 crystals, our DFT code's and VASP's mean charges of an element differed by 0.01 e in the median, and by about 0.3 e at most, in perchlorates, where our DFT code's match a calculation with all the electrons."}, "notes": ["Sites are numbered by element in the order of the structure's list, and are given only where an element's atoms differ by 0.05 e or more.", "A Bader charge is not an oxidation state: in a salt it's usually smaller, and in an alloy it also counts how the atoms share the space.", "Our own script averages the atoms' charges, and gives any maximum of the density on a bond between two like atoms of a non-metal or metalloid to those atoms.", "Electrons between the atoms, as in an electride, count as an atom's unless the density has a maximum there.", "The values leave out spin–orbit coupling."], "structure": {"cell": {"a": 4.81, "b": 4.762, "c": 10.533, "beta": 91.28}, "sites": [["Ba", "2e", 0.2435, 0.25, 0.2423], ["Rh", "2e", 0.2596, 0.25, 0.6349], ["Rh", "2e", 0.796, 0.25, 0.0042], ["Bi", "2e", 0.7522, 0.25, 0.5004], ["Sb", "2e", 0.277, 0.25, 0.8869]], "relaxed_in": "r²SCAN", "starting_structure": "a calculated one from the Open Quantum Materials Database"}, "values": {"mean_charges_e": {"Ba": 1.27, "Rh": -0.68, "Bi": 0.06, "Sb": 0.04}, "charges_of_unlike_sites_e": {"Rh1": -0.76, "Rh2": -0.6}, "mean_basin_volumes_Å3": {"Ba": 25.3, "Rh": 22.4, "Bi": 25.9, "Sb": 24.5}}, "ground_state": {"method": "r²SCAN", "program": "our DFT code", "energy_above_hull_meV_per_atom": 26, "magnetic_order": "none"}, "run_times": {"this_property": ["Our DFT code, r²SCAN single point with Bader charges (10 atoms, 360 k-points): 18 s on 16 vCPUs (AMD EPYC)."]}}